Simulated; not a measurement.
{"title": "SiH₄(g) → SiH₃* + H*, at the two atoms of one dimer (bare Si and bare Si) on Si(001)-2×1, calculated in a cell of four dimers", "sort": "dissociative adsorption", "process": "epitaxy on Si from the vapour, or its doping, pretreatment or contamination", "equation": "SiH₄(g) → SiH₃* + H*", "surface": "Si(001)-2×1, calculated in a cell of four dimers: rows of dimers, four to a cell. It is clean. The site is the two atoms of one dimer (Si and Si), which are bare. In the equation, * marks a group on the surface.", "molecules": ["silane"], "series": [{"series": "dissociative adsorption, as the face changes (reaction: SiH₄(g) → SiH₃* + H*; crystal: Si; cover of the other sites: none)", "what_changes": "the face", "here": "(001)-2×1 in a cell of four dimers, at the two atoms of one dimer (bare Si and bare Si)"}, {"series": "dissociative adsorption, as the reaction changes (crystal: Si; face: (001)-2×1 in a cell of four dimers; cover of the other sites: none; at the two atoms of one dimer (bare Si and bare Si))", "what_changes": "the reaction", "here": "SiH₄(g) → SiH₃* + H*"}], "method": {"slab": "The slab has 7 atomic layers, and was built at the bulk's r²SCAN+rVV10 lattice constants. Its lowest two layers are held, as is the underside's ending of H. The top's reconstruction and cover were chosen, and weren't tested against others. For this record DFT relaxed all but the 32 held atoms of the slab's 72 (Si₅₆H₁₆), in a periodic cell of 10.87 by 10.87 Å at 90° (1.18 nm²) that is 25 Å high.", "dft": "Plane-wave PAW DFT in our DFT code, with a cutoff of 510 eV (around which the plane waves fade out), a 2×2 mesh of k-points shifted from Γ by 0.5 and 0.5 of a step, Gaussian smearing of 0.02 eV and a dipole correction. Each gas is one molecule in a box, at the same cutoff. Structures were converged on r²SCAN+rVV10's own forces, to 0.03 eV/Å unless a doubt says otherwise, by our optimiser, in which a learned potential only chooses the next point. Each energy is then a single point with a search for lower electronic states, magnetic ones included. The values in HSE06-D3(BJ), rev-vdW-DF2 and RPBE are such single points on r²SCAN+rVV10's structures, and not those methods' own minima or saddles. RPBE has no dispersion term, so can put a state that dispersion binds, as it does a large adsorbed molecule, far too high.", "search": "Paths were searched with the potential PET-MAD (PET-MAD-S 1.6, learned from r²SCAN without spin), with D3(BJ) added. From 2 choices of reacting atoms it relaxed 198 poses with the bonds half made, tried to climb from 13 of them to saddles, and drove the bonds from 20 other starts, and found 13 paths, repeats included. Some of those tries were on this slab with its other bare atoms of group IV capped by H, since the potential can let them catch the fragments. A saddle from there was only a first guess on the bare slab. 2 of the lowest paths were then tried in DFT. The record gives one that runs downhill from the gas if there is one, and otherwise the lowest, preferring those without side reactions. Each saddle has a negative curvature in DFT, and was followed down on both sides. A lower path, or another reaction altogether, may exist. Any barrier between the gas and the path's start wasn't searched for in DFT.", "zero_point_terms": "They are harmonic, from the vibrations of 11 atoms at and around the reacting bonds, with all the others held. Each is for r²SCAN+rVV10's own states, and needn't suit a method whose value is between others.", "warnings": "The optimiser's points go through the program's interface for dynamics, which can warn of a trajectory's energy whenever the search jumps to an unrelated structure. A real change of electronic state at a given structure shows against its single point, and is then listed as a doubt."}, "known_errors": ["This sort of step missed our check against measurements. Against 3 measured activation energies of hydrides' and HCl's sticking on Si(001) and Ge(001), with zero-point terms added and the lowest of our mechanisms for each, r²SCAN+rVV10 was off by 0.33 eV on average (98% of their mean size), and too low in each. On the same structures the error was 0.26 eV (77%) in HSE06-D3(BJ), 0.21 eV (62%) in rev-vdW-DF2, 0.19 eV (57%) in RPBE. An apparent activation energy of sticking is only a rough measure of the saddle's energy from the gas.", "In 94 random steps of this kind, a second search with two to four times the tries found a path more than 0.1 eV lower, or one with no barrier, in 6, where barriers averaged 1.0 eV. Six slower ones hadn't ended, and neither search can find a mechanism that wasn't among its routes.", "On our structures, mostly of non-metals, VASP's single points repeated 133 of r²SCAN+rVV10's barriers to 0.008 eV on average (1% of their mean size), and 159 reaction energies to 0.012 eV (1%). A finer k-mesh moved such values by under 0.01 eV on average (under 1%), and by 0.17 eV at most.", "Energies are electronic ones, extrapolated to no smearing, with no zero-point, thermal or entropy terms and no spin–orbit coupling. They hold for this slab and coverage, and the slab's size wasn't varied for this case."], "doubts": ["Some of these results are doubtful; see the notes after them."], "reacting_bonds": {"site_and_mechanism": "SiH₃ goes to a surface Si atom and H to the other", "bonds_to_form": ["Si73–Si8", "H74–Si6"], "bonds_to_break": ["Si73–H74"]}, "outcome": "One saddle was found on the path.", "values": [{"quantity": "barrier", "definition": "The energy of the saddle less that of the path's start.", "eV": {"r²SCAN+rVV10": 0.22, "HSE06-D3(BJ)": 0.25, "rev-vdW-DF2": 0.29, "RPBE": 0.27}, "agreement": "The slab's 3 methods with dispersion span 0.07 eV, or 32% of r²SCAN+rVV10's value.", "zero_point_term_to_add_eV": {"r²SCAN+rVV10": -0.02}}, {"quantity": "saddle's energy from the gas", "definition": "The energy of the saddle less that of the reactants apart. It's negative where the saddle lies below the gas's level.", "eV": {"r²SCAN+rVV10": -0.19, "HSE06-D3(BJ)": -0.25, "rev-vdW-DF2": -0.07, "RPBE": 0.28}, "agreement": "The slab's 3 methods with dispersion agree on the sign, and span 0.18 eV, or 95% of r²SCAN+rVV10's value. RPBE, without dispersion, has the opposite sign to r²SCAN+rVV10.", "zero_point_term_to_add_eV": {"r²SCAN+rVV10": 0.02}}, {"quantity": "reverse barrier", "definition": "The energy of the saddle less that of the path's end.", "eV": {"r²SCAN+rVV10": 2.04, "HSE06-D3(BJ)": 2.03, "rev-vdW-DF2": 1.93, "RPBE": 1.94}, "agreement": "The slab's 3 methods with dispersion span 0.11 eV, or 5% of r²SCAN+rVV10's value.", "zero_point_term_to_add_eV": {"r²SCAN+rVV10": -0.03}}, {"quantity": "adsorption energy", "definition": "The energy of the path's start less that of the reactants apart. It's negative where the gas binds, before it reacts. Only places near the reacting sites were searched.", "eV": {"r²SCAN+rVV10": -0.4, "HSE06-D3(BJ)": -0.49, "rev-vdW-DF2": -0.36, "RPBE": 0.01}, "agreement": "The slab's 3 methods with dispersion agree on the sign, and span 0.13 eV, or 32% of r²SCAN+rVV10's value.", "zero_point_term_to_add_eV": {"r²SCAN+rVV10": 0.04}}, {"quantity": "reaction energy", "definition": "The energy of the path's end less that of the reactants apart. It's negative where the step releases energy. The product is the minimum in which this path ends, and may not be the lowest.", "eV": {"r²SCAN+rVV10": -2.23, "HSE06-D3(BJ)": -2.28, "rev-vdW-DF2": -2.0, "RPBE": -1.66}, "agreement": "The slab's 3 methods with dispersion agree on the sign, and span 0.28 eV, or 13% of r²SCAN+rVV10's value. RPBE, without dispersion, has the same sign as r²SCAN+rVV10.", "zero_point_term_to_add_eV": {"r²SCAN+rVV10": 0.06}}, {"quantity": "reaction energy to the lowest product found", "definition": "The same equation's energy, to the lowest product of a separate search over sites and conformers, which a learned potential proposed and DFT relaxed. No path to that product was calculated. This case's series take this value. Its route or site, before it relaxed: SiH₃ goes to a surface Si atom and H to the other. In it Si6 is bonded to H74, Si12, Si13 and Si8; Si8 is bonded to Si73, Si14, Si16 and Si6; Si73 is bonded to H75, H77, H76 and Si8; H74 is bonded to Si6.", "eV": {"r²SCAN+rVV10": -2.28, "HSE06-D3(BJ)": -2.33, "rev-vdW-DF2": -2.05, "RPBE": -1.7}, "agreement": "The slab's 3 methods with dispersion agree on the sign, and span 0.28 eV, or 12% of r²SCAN+rVV10's value. RPBE, without dispersion, has the same sign as r²SCAN+rVV10."}], "rate_constants": {"about": "log₁₀ of rates in s⁻¹ over one saddle at one site, by harmonic transition-state theory. Each takes its method's energies, and r²SCAN+rVV10's quantum vibrations of the atoms that the zero-point terms cover, with those under 50 cm⁻¹ raised to that. The spread is that of the methods with dispersion. It isn't the whole error, since tunnelling, other paths, anharmonic motion and the other atoms' entropy are left out. None is given where a barrier is too low for the theory, or from a molecule that the method binds by under 3kT. They haven't been checked against measurements, and aren't rates of growth or etching.", "tables": [{"of": "From the gas over the saddle. It's for a free site and an ideal gas at 1 Torr, and holds while adsorbed molecules mostly desorb again. None is given where they would mostly fill the site.", "rates": [{"celsius": 400, "log10_per_second": {"r²SCAN+rVV10": 3.8, "HSE06-D3(BJ)": 4.2, "rev-vdW-DF2": 2.8, "RPBE": 0.2}, "spread_in_decades": 1.4}, {"celsius": 600, "log10_per_second": {"r²SCAN+rVV10": 3.6, "HSE06-D3(BJ)": 3.9, "rev-vdW-DF2": 2.9, "RPBE": 0.9}, "spread_in_decades": 1.0}, {"celsius": 800, "log10_per_second": {"r²SCAN+rVV10": 3.5, "HSE06-D3(BJ)": 3.8, "rev-vdW-DF2": 3.0, "RPBE": 1.3}, "spread_in_decades": 0.8}, {"celsius": 1000, "log10_per_second": {"r²SCAN+rVV10": 3.5, "HSE06-D3(BJ)": 3.8, "rev-vdW-DF2": 3.1, "RPBE": 1.7}, "spread_in_decades": 0.7}]}, {"of": "From the path's start over the saddle. The molecule can desorb instead, so this doesn't rank gases by how readily they react.", "rates": [{"celsius": 400, "log10_per_second": {"r²SCAN+rVV10": 10.4, "HSE06-D3(BJ)": 10.2, "rev-vdW-DF2": 9.9, "RPBE": null}, "spread_in_decades": 0.5}, {"celsius": 600, "log10_per_second": {"r²SCAN+rVV10": 10.7, "HSE06-D3(BJ)": 10.6, "rev-vdW-DF2": 10.3, "RPBE": null}, "spread_in_decades": 0.4}, {"celsius": 800, "log10_per_second": {"r²SCAN+rVV10": 11.0, "HSE06-D3(BJ)": 10.8, "rev-vdW-DF2": 10.6, "RPBE": null}, "spread_in_decades": 0.4}, {"celsius": 1000, "log10_per_second": {"r²SCAN+rVV10": 11.1, "HSE06-D3(BJ)": 11.0, "rev-vdW-DF2": null, "RPBE": null}}]}, {"of": "Backwards from the path's end over the saddle.", "rates": [{"celsius": 400, "log10_per_second": {"r²SCAN+rVV10": -2.7, "HSE06-D3(BJ)": -2.7, "rev-vdW-DF2": -1.9, "RPBE": -2.0}, "spread_in_decades": 0.8}, {"celsius": 600, "log10_per_second": {"r²SCAN+rVV10": 0.7, "HSE06-D3(BJ)": 0.8, "rev-vdW-DF2": 1.4, "RPBE": 1.3}, "spread_in_decades": 0.7}, {"celsius": 800, "log10_per_second": {"r²SCAN+rVV10": 2.9, "HSE06-D3(BJ)": 2.9, "rev-vdW-DF2": 3.4, "RPBE": 3.4}, "spread_in_decades": 0.5}, {"celsius": 1000, "log10_per_second": {"r²SCAN+rVV10": 4.4, "HSE06-D3(BJ)": 4.4, "rev-vdW-DF2": 4.8, "RPBE": 4.8}, "spread_in_decades": 0.4}]}]}, "notes": ["HSE06-D3(BJ)'s values are less sure, since the program warned of the surface before the step, the path's start, the saddle and the path's end (dispersion reference change)."], "states": {"about": "All of these are r²SCAN+rVV10's, unless a key names another method. An atom's number is its place in the cell, and a bonded neighbour is any atom within about 1.3 times the sum of the covalent radii, which at a saddle can be a mere contact. Energies count from the surface before the step, with any arriving gas far away. An imaginary wavenumber is from DFT's curvature along a direction that the optimiser's model gave, so its size is a lower limit. Stiff vibrations are the harmonic ones above 1300 cm⁻¹, of the atoms around the reacting bonds alone. Bader's charges are left out where their basins were doubtful, and on a slab with covalent bonds between like atoms, where their signs can mislead. Löwdin's are on another scale, and are too positive by the electrons that their orbitals miss, as their mean shows. A slab's gap and edges are those of the whole thin slab at its k-points, surface states and underside included, so they aren't the material's own. Those points omit Γ, so they can overstate even the slab's gap, and serve only to compare states. Where a molecule has no bound empty level, its LUMO is a state of its box. The dipole is the whole cell's, and is positive where its positive end is on top.", "in_order": [{"state": "the surface before the step", "is": "a minimum", "bonded_neighbours_Å": {"Si6": "Si13 2.33, Si12 2.33, Si8 2.34", "Si8": "Si6 2.34, Si14 2.38, Si16 2.38"}, "loewdin_charges_e": {"Si6": 0.24, "Si8": -0.12, "mean of all atoms": 0.04}, "gap_eV": {"r²SCAN+rVV10": 0.45, "HSE06-D3(BJ)": 0.8}, "band_edges_from_the_vacuum_eV": {"r²SCAN+rVV10": {"highest_filled": -5.34, "lowest_empty": -4.9}, "HSE06-D3(BJ)": {"highest_filled": -5.5, "lowest_empty": -4.7}}, "dipole_e_Å": -0.16}, {"state": "the arriving gas", "is": "a molecule of SiH₄", "lengths_Å": {"Si73–H74": 1.48}, "stiff_vibrations_per_cm": [2237, 2242, 2243, 2244], "bonded_neighbours_Å": {"Si73": "H76 1.48, H75 1.48, H74 1.48, H77 1.48", "H74": "Si73 1.48"}, "loewdin_charges_e": {"Si73": 0.56, "H74": -0.08, "mean of all atoms": 0.05}, "homo_lumo_gap_eV": {"r²SCAN+rVV10": 8.81, "HSE06-D3(BJ)": 9.0}}, {"state": "the path's start", "is": "a minimum", "energy_eV": -0.4, "lengths_Å": {"Si73–Si8": 3.63, "H74–Si6": 1.8, "Si73–H74": 1.55}, "stiff_vibrations_per_cm": [1861, 2232, 2279, 2297], "bonded_neighbours_Å": {"Si6": "H74 1.80, Si13 2.35, Si12 2.35, Si8 2.40", "Si8": "Si14 2.39, Si16 2.39, Si6 2.40", "Si73": "H75 1.47, H77 1.47, H76 1.48, H74 1.55", "H74": "Si73 1.55, Si6 1.80"}, "loewdin_charges_e": {"Si6": 0.24, "Si8": -0.19, "Si73": 0.66, "H74": -0.08, "mean of all atoms": 0.04}, "gap_eV": {"r²SCAN+rVV10": 0.56, "HSE06-D3(BJ)": 0.93}, "dipole_e_Å": 0.22}, {"state": "the saddle", "is": "a saddle", "energy_eV": -0.19, "lengths_Å": {"Si73–Si8": 2.8, "H74–Si6": 1.61, "Si73–H74": 1.71}, "angles_deg": {"H74–Si73–Si8": 81, "Si73–H74–Si6": 116}, "imaginary_wavenumber_per_cm": 168, "stiff_vibrations_per_cm": [1708, 2131, 2213, 2252], "bonded_neighbours_Å": {"Si6": "H74 1.61, Si12 2.36, Si13 2.36, Si8 2.39, Si73 2.82", "Si8": "Si14 2.37, Si16 2.37, Si6 2.39, Si73 2.80", "Si73": "H75 1.48, H77 1.48, H76 1.50, H74 1.71, Si8 2.80, Si6 2.82", "H74": "Si6 1.61, Si73 1.71"}, "loewdin_charges_e": {"Si6": 0.22, "Si8": -0.17, "Si73": 0.63, "H74": -0.05, "mean of all atoms": 0.04}, "gap_eV": {"r²SCAN+rVV10": 0.61, "HSE06-D3(BJ)": 0.96}, "dipole_e_Å": 0.05}, {"state": "the path's end", "is": "a minimum", "energy_eV": -2.23, "lengths_Å": {"Si73–Si8": 2.35, "H74–Si6": 1.49, "Si73–H74": 3.96}, "stiff_vibrations_per_cm": [2160, 2200, 2210, 2221], "bonded_neighbours_Å": {"Si6": "H74 1.49, Si12 2.36, Si13 2.36, Si8 2.41", "Si8": "Si73 2.35, Si16 2.36, Si14 2.36, Si6 2.41", "Si73": "H76 1.48, H75 1.49, H77 1.49, Si8 2.35", "H74": "Si6 1.49"}, "loewdin_charges_e": {"Si6": 0.16, "Si8": 0.02, "Si73": 0.42, "H74": -0.04, "mean of all atoms": 0.04}, "gap_eV": {"r²SCAN+rVV10": 0.61, "HSE06-D3(BJ)": 0.97}, "dipole_e_Å": -0.07}]}, "structures": {"about": "Positions in Å of the reacting groups and the atoms that hold them, with the vacuum along +z. The slab is periodic in its plane, so two bonded atoms may be printed a cell apart. The minima and saddles are r²SCAN+rVV10's.", "the path's start": "Si6 6.09 6.09 14.66; Si8 7.72 7.72 15.29; Si12 6.95 4.09 13.77; Si13 4.09 6.95 13.77; Si14 9.35 6.80 13.80; Si16 6.80 9.35 13.80; Si73 5.79 5.77 17.67; H74 5.44 5.43 16.20; H75 5.47 7.19 17.89; H76 4.89 4.86 18.41; H77 7.22 5.43 17.86", "the saddle": "Si6 6.03 6.02 14.72; Si8 7.69 7.69 15.16; Si12 6.96 4.08 13.77; Si13 4.08 6.96 13.77; Si14 9.38 6.77 13.78; Si16 6.77 9.39 13.78; Si73 6.57 6.51 17.44; H74 5.67 5.68 16.25; H75 6.14 7.89 17.78; H76 5.71 5.62 18.29; H77 7.95 6.08 17.72", "the path's end": "Si6 5.91 5.91 14.98; Si8 7.61 7.61 15.02; Si12 6.91 4.13 13.80; Si13 4.13 6.92 13.80; Si14 9.40 6.75 13.75; Si16 6.75 9.40 13.75; Si73 8.30 8.30 17.16; H74 5.55 5.55 16.38; H75 8.02 9.75 17.33; H76 7.57 7.55 18.21; H77 9.76 8.07 17.32"}, "notes_on_the_results": {"doubts": ["The program warned of the lowest product in HSE06-D3(BJ) (dispersion reference change)."]}, "run_times": ["relaxations with the learned potential PET-MAD and D3(BJ) (72 atoms): 24 s on 8 vCPUs (AMD EPYC).", "r²SCAN+rVV10 relaxation in our DFT code, with the learned potential PET-MAD choosing the steps, 11 runs (72 to 77 atoms): 35 to 119 s each on 16 vCPUs (AMD EPYC).", "r²SCAN+rVV10 single point in our DFT code, with a search for lower electronic states, 14 runs (72 to 77 atoms): 59 to 125 s each on 16 vCPUs (AMD EPYC, AMD EPYC 9755).", "search for the step's paths with the learned potential PET-MAD and D3(BJ), 2 runs (77 to 83 atoms): 1,950 to 2,684 s each on 16 vCPUs (AMD EPYC).", "r²SCAN+rVV10 relaxation of a molecule in our DFT code, with the learned potential PET-MAD choosing the steps (5 atoms): 19 s on 8 vCPUs (AMD EPYC).", "r²SCAN+rVV10 single point of a molecule in our DFT code, with a search for lower electronic states (5 atoms): 20 s on 8 vCPUs (AMD EPYC).", "r²SCAN+rVV10 search for saddles and their ends in our DFT code, with the learned potential PET-MAD choosing the steps (77 atoms): 462 s on 16 vCPUs (AMD EPYC).", "search for the lowest product with the learned potential PET-MAD and D3(BJ) (77 atoms): 263 s on 16 vCPUs (AMD EPYC).", "rev-vdW-DF2 single point in our DFT code, with a search for lower electronic states, 2 runs (72 to 77 atoms): 71 to 104 s each on 16 vCPUs (AMD EPYC 9755, Intel Xeon).", "RPBE single point in our DFT code, with a search for lower electronic states, 2 runs (72 to 77 atoms): 53 to 80 s each on 16 vCPUs (AMD EPYC, Intel Xeon).", "HSE06-D3(BJ) single point in our DFT code, with a search for lower electronic states (77 atoms): 18 s on one H100.", "rev-vdW-DF2 single point of a molecule in our DFT code, with a search for lower electronic states (5 atoms): 10 s on 8 vCPUs (AMD EPYC).", "RPBE single point of a molecule in our DFT code, with a search for lower electronic states (5 atoms): 6 s on 8 vCPUs (AMD EPYC).", "HSE06-D3(BJ) single point of a molecule in our DFT code, with a search for lower electronic states (5 atoms): 15 s on 8 vCPUs (AMD EPYC).", "HSE06-D3(BJ) single point in our DFT code, with a search for lower electronic states (72 atoms): 19 s on one H200.", "rev-vdW-DF2 single points on 3 structures in our DFT code, with a search for lower electronic states (77 atoms): 184 s on 16 vCPUs (AMD EPYC).", "RPBE single points on 3 structures in our DFT code, with a search for lower electronic states (77 atoms): 139 s on 16 vCPUs (AMD EPYC).", "HSE06-D3(BJ) single points on 3 structures in our DFT code, with a search for lower electronic states (77 atoms): 36 s on one H200.", "r²SCAN+rVV10 force constants by finite differences in our DFT code, 4 runs (72 to 77 atoms): 266 to 542 s each on 16 vCPUs (AMD EPYC).", "r²SCAN+rVV10 force constants by finite differences in our DFT code (5 atoms): 48 s on 8 vCPUs (AMD EPYC)."]}